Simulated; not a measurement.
{"formula": "Ba(OH)2·H2O", "space_group": "Pmc2_1", "property": "relaxed structure and formation energy", "method": {"name": "r²SCAN+rVV10", "program": "dft", "known_error": "On layered crystals in our tests, it missed measured formation enthalpies by 0.08 eV per atom and volumes by 1.9% on average. Its competing phases and elements may have used any of our builds. Put on one zero, their energies agreed within 0.13 meV per atom in nine of ten, but about one magnetic run in fifty ended in another state."}, "notes": ["A learned potential took the relaxation's first steps, and DFT finished it. No distortion of lower symmetry was looked for, except any that an order of spins or orbitals brings, so the crystal may be unstable against one.", "The hull is built from a list of measured and predicted phases of these elements, in the same method. Most of those were relaxed by a learned potential and then loosely by DFT, which in a few left the potential's cell as it was.", "The formation energy leaves out zero-point energy, which matters with so much hydrogen.", "A label such as O1 counts that element's sites, in the structure's order.", "The formation energy is relative to bcc Ba, O₂ molecules and H₂ molecules.", "The gap in r²SCAN+rVV10 is typically 20 to 30% too narrow, by our tests."], "structure": {"cell": {"a": 3.914, "b": 6.259, "c": 6.77}, "sites": [["Ba", "2a", 0, 0.1503, 0], ["O", "2a", 0, 0.2925, 0.3934], ["O", "2b", 0.5, 0.0613, 0.7176], ["O", "2b", 0.5, 0.4717, 0.0336], ["H", "2b", 0.5, 0.1916, 0.6407], ["H", "2b", 0.5, 0.4843, 0.1759], ["H", "4c", 0.2004, 0.3732, 0.448]], "relaxed_in": "r²SCAN+rVV10", "before_relaxation": {"source": "a calculated one from the Materials Project", "space_group": "Pmc2_1", "cell": {"a": 3.931, "b": 6.281, "c": 6.894}, "sites": [["Ba", "2a", 0, 0.1475, 0], ["O", "2a", 0, 0.2961, 0.3883], ["O", "2b", 0.5, 0.0659, 0.7164], ["O", "2b", 0.5, 0.4724, 0.0294], ["H", "2b", 0.5, 0.1974, 0.6425], ["H", "2b", 0.5, 0.4857, 0.1693], ["H", "4c", 0.2006, 0.3751, 0.4431]]}}, "values": {"formation_energy_eV_per_atom": -1.658, "energy_above_hull_meV_per_atom": 0, "cohesive_energy_eV_per_atom": 4.17, "band_gap_eV": 4.91, "gap_is_direct": false, "least_direct_gap_eV": 4.94, "density_g_per_cm3": 3.79, "volume_Å3_per_atom": 10.37, "magnetic_order": "none", "dimensions_of_bonding": 2, "is_polar": true, "nearest_neighbours_Å": {"O–H": 0.97, "Ba–O": 2.78}, "neighbours": {"Ba": "8 O at 2.78 to 2.86 Å [1 more O at 3.56 Å]", "O1": "2 H at 1.00 Å (103° apart) and 2 Ba at 2.81 and 2.86 Å (Ba–O–Ba 86°)", "O2": "1 H at 0.97 Å and 4 Ba (2 at 2.78 and 2 at 2.79 Å)", "O3": "1 H at 0.97 Å and 2 Ba at 2.82 Å (Ba–O–Ba 88°)", "H1": "1 O at 0.97 Å, facing 1 O at 2.23 Å (O–H···O 166°)", "H2": "1 O at 0.97 Å, facing 1 O at 2.44 Å (O–H···O 178°)", "H3": "1 O at 1.00 Å, facing 1 O at 1.63 Å (O–H···O 174°)"}, "shortest_distances_of_other_pairs_Å": {"Ba–Ba": 3.87}, "lowest_mixture_of_other_formulas": [{"formula": "Ba(OH)2·3H2O", "space_group": "Pnma", "share_of_atoms": 0.583, "formation_energy_eV_per_atom": -1.419, "structure_is_from": "the Materials Project"}, {"formula": "Ba(OH)2", "space_group": "P2_1/c", "share_of_atoms": 0.417, "formation_energy_eV_per_atom": -1.986, "structure_is_from": "the Materials Project"}], "energy_above_that_mixture_meV_per_atom": -3}, "measured": ["Measured on Ba(OH)2(H2O) (phase not stated): density 3.743 g/cm³ (powder, relative density).", "Measured on Ba(OH)2(H2O) (phase not stated): density 3.743 g/cm³ (298 K).", "Measured on Ba(OH)2(H2O) (phase not stated): formation enthalpy -299 kcal/mol (298 K).", "Measured on Ba(OH)2(H2O) (phase not stated): formation enthalpy -299 kcal/mol, or -1.621 eV/atom (298 K).", "Measured on Ba(OH)2(H2O) (phase not stated): formation enthalpy -298.4 kcal/mol, or -1.617 eV/atom (298 K)."], "notes_on_the_results": {"notes": ["Through its 8 O, Ba shares faces with 4 Ba, and corners with 4 Ba.", "The strongest bonds, judged by their lengths, form layers, and the shortest contact between those is O–H at 1.63 Å. Between atoms other than H it is O–O at 2.63 Å.", "Another structure of this formula, one from the Materials Project in space group P-1, lies 1 meV per atom above the crystal, which counts as a tie, and has nearly the same volume.", "No moments survive from a start with parallel spins.", "The band gap is indirect, from the zone-boundary point k = (0.5, 0.5, 0) to Γ. The least direct gap lies at Γ. Here k is in the reciprocal axes of the conventional cell."]}, "run_times": {"relaxation_and_ground_state": ["r²SCAN+rVV10 single point (16 atoms, 54 k-points, spin-polarised): 12 s on 4 vCPUs (AMD EPYC).", "r²SCAN+rVV10 relaxation, 2 runs (16 atoms): 7 s (54 k-points, 8 steps) and 11 s (224 k-points, 2 steps) on 16 vCPUs (AMD EPYC).", "r²SCAN+rVV10 single point with band energies (16 atoms, 54 k-points, bands at 87 k-points): 8 s on 16 vCPUs (AMD EPYC).", "r²SCAN+rVV10 single point with band energies, 2 runs (16 atoms, 54 k-points): 9 s (bands at 7 k-points) and 12 s (bands at 26 k-points) on 4 vCPUs (AMD EPYC).", "Together these used 9.1 vCPU-minutes."]}}